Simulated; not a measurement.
{"property": "hyperfine couplings of a paramagnetic defect, as ESR and ENDOR would see them", "host": "θ-Al₂O₃", "formula": "Al2O3", "defect": "N on a site of O next to a vacancy of Al", "symbol": "N_O–v_Al", "charge": 3, "spin_S": "1/2", "lies_on": "site 1 of Al's 2 kinds (4 O at a mean 1.77 Å in the crystal) and site 1 of O's 3 kinds (3 Al at a mean 1.83 Å in the crystal)", "method": "Every coupling is calculated by DFT, and not measured, in the plane-wave PAW program VASP 6.6.1 (a patched build), with the tensors as in Szász, Hornos, Marsman and Gali (Phys. Rev. B 88, 075202). Each is under its method's name: the screened hybrid HSE06; DD-PBE0, an unscreened hybrid with a share of 1/ε∞ = 0.332 of exact exchange (with ε∞ from r²SCAN in our DFT code); the meta-GGA r²SCAN; or the GGA PBEsol. With less exact exchange a trapped carrier tends to spread further. The cell has 190 sites, on r²SCAN's lattice from our DFT code, with the Γ point alone, a cutoff of 400 eV and the PAW files Al_GW, N and O. The starting structure and the spin came from an earlier search over sites, shapes and spins, in r²SCAN and HSE06 in our DFT code. HSE06 relaxed it at that spin, aiming at forces under 0.05 eV/Å. Each method was then made self-consistent at that one structure and spin, from HSE06's orbitals. The contact term includes VASP's perturbative term for the core's polarisation at N and O, which VASP finds with a GGA's potential in every method. It leaves out the frozen core's polarisation at Al. The calculation is scalar-relativistic, with no spin–orbit coupling, and so has no g shift and no orbital term. It has no vibrations either. Nuclear spins, moments and abundances are from EasySpin's table, after Stone (IAEA INDC(NDS)-0658 and 0650).", "lab_check": "For nuclei other than transition-metal guests' own, the method passed its check against 73 measured couplings of 45 centres: HSE06's median error in a coupling's size was 7%, with 65 within 30%. DD-PBE0's was 7%, r²SCAN's 10% and PBEsol's 19%. HSE06's median error in 16 measured quadrupole couplings' sizes was 8%, and 58 of 71 centres had the point group of their source's model. Signs weren't checked, and many of the measured values were read from abstracts or from others' tables. Another 8 measured centres have no finished calculation.", "known_error": "In tests in HSE06 on a few centres, the largest coupling of the atom with the most spin changed by up to 7% in a cell twice as large (5 centres, in SiC, AlN, Si₃N₄ and HfO₂), by up to 3% with a higher cutoff and finer grids (9 centres), and by under 1% when relaxed further (10). In the first two of those tests, weaker couplings changed by up to 11% and 6%. All of those were at the Γ point. For five more centres in smaller cells of InGaZnO₄, In₂O₃ and ZnO, three of them at a mean-value point, the higher cutoff and finer grids changed none by over 4%. In narrower gaps the spin reaches further, and the errors are larger: for Se⁺ in Si, in PBEsol, 512 sites on a mesh changed the nearest Si's coupling by about 20%, and a weaker one by over a factor of two. Each PAW file was tested on a few small radicals or free ions, against all-electron X2C in PySCF in the same functional, with the coupling's operator by our own code. Each isotope below has VASP's error in a for the worst test with s-like spin, and for the worst with pure p or d spin, whose a comes from polarisation alone, where there was such a test. Those errors are percentages of the all-electron HSE06 value, and a positive one lies on the side away from zero. With p or d spin, much of r²SCAN's and PBEsol's difference from HSE06 in a is this error in the core's treatment, so b and the atoms' spins compare the functionals more fairly. The field gradients weren't tested in that way. Quadrupole couplings of B, Zn, Ga, Ge and In may be somewhat off. Searching 61 defects again, with three times the random moves, found a lower state at 7 of their 183 stable charges (4%).", "definitions": "Couplings are for H = S·A·I, with the state's whole spin S, and include the sign of the isotope's magnetic moment. The isotropic part a is the contact term. The axial part b is half of the dipolar principal value of largest size, so an axial tensor has a + 2b along its axis and a − b across it. At g = 2, 28.0 MHz splits a line by 1 mT. Vzz is the electric field gradient's principal value of largest size, and η is |Vxx − Vyy|/|Vzz|. In the methods other than HSE06, b and Vzz are from the principal values whose axes lie nearest to HSE06's. An atom's spin is the net spin, in electrons, of all the space that is nearer to it than to any other atom, so a vacancy's is shared among its neighbours. The parts by angular momentum are those within its PAW sphere, which misses much of a diffuse orbital and can take in some of a neighbour's. Places are in Å from the defect's middle. They and the axes are in the Cartesian frame of the primitive cell below. A small v is a vacancy.", "notes": ["Its atoms have moved so far from their sites that its name describes it poorly.", "The quadrupole coupling of Al may be somewhat too small, through its PAW file."], "structure_in_HSE06": {"in_words": "One N lies 0.33 Å from a 4-fold site of Al, with 3 O at 1.32 to 1.34 Å. A 3-fold site of O is empty, 2.03 Å from the N. Of the host's other atoms, these have drawn apart: Al–O from 1.87 to 2.46 Å and Al–O from 1.87 to 2.47 Å.", "atoms_as_element_x_y_z_spin": ["N -0.13 0.00 -1.00 0.50", "O -0.83 -1.11 -0.88 0.16", "O -0.83 1.11 -0.88 0.16", "O 0.85 0.00 -1.91 0.13", "Al -0.24 -1.63 2.38 0.00", "Al -0.24 1.64 2.38 0.00", "O -0.36 0.01 3.41 0.00"]}, "spin_on_all_atoms_by_element": {"HSE06": {"Al": 0.02, "N": 0.5, "O": 0.48}, "DD-PBE0": {"Al": 0.02, "N": 0.52, "O": 0.47}, "r²SCAN": {"Al": 0.02, "N": 0.48, "O": 0.5}, "PBEsol": {"Al": 0.03, "N": 0.44, "O": 0.53}}, "isotopes": {"¹⁴N": {"I": "1", "γ/2π_MHz/T": 3.078, "Q_barn": 0.02044, "natural_abundance_percent": 99.632, "tests_on_radicals": {"with s-like spin": {"all_electron_a_in_HSE06_MHz": 127, "VASP's_error_percent": {"HSE06": 2, "r²SCAN": 13, "PBEsol": 5}}, "with pure p spin": {"all_electron_a_in_HSE06_MHz": 26.2, "VASP's_error_percent": {"HSE06": 6, "r²SCAN": 67, "PBEsol": 22}}, "VASP's_error_in_b_in_HSE06_percent": 3}}, "¹⁷O": {"I": "5/2", "γ/2π_MHz/T": -5.774, "Q_barn": -0.0256, "natural_abundance_percent": 0.038, "tests_on_radicals": {"with s-like spin": {"all_electron_a_in_HSE06_MHz": -275, "VASP's_error_percent": {"HSE06": 3, "r²SCAN": 15, "PBEsol": 6}}, "with pure p spin": {"all_electron_a_in_HSE06_MHz": -58.8, "VASP's_error_percent": {"HSE06": 5, "r²SCAN": 69, "PBEsol": 19}}, "VASP's_error_in_b_in_HSE06_percent": 2}}, "²⁷Al": {"I": "5/2", "γ/2π_MHz/T": 11.103, "Q_barn": 0.1466, "natural_abundance_percent": 100.0, "tests_on_radicals": {"with s-like spin": {"all_electron_a_in_HSE06_MHz": 640, "VASP's_error_percent": {"HSE06": -1, "r²SCAN": -5, "PBEsol": 0}}, "with pure p spin": {"all_electron_a_in_HSE06_MHz": -118, "VASP's_error_percent": {"HSE06": 4, "r²SCAN": 11, "PBEsol": -4}}, "VASP's_error_in_b_in_HSE06_percent": 0}}}, "about_the_shells": "No symmetry was imposed on the runs. The approximate point group has those of the crystal's operations that keep the nearby atoms within 0.07 Å (0.2 Å in a flexible network, if its bonds match), and the main spins and their couplings within 15%, in HSE06 or on a mesh if one was run. Spins and tensors are averaged over it, since the supercell and its k-point often have less symmetry than the defect. Where they split like nuclei by more than that, the group found is too low. A shell is the nuclei of one element that lie about as far from the defect's middle and whose principal values match within about 5% of the largest, by symmetry or by chance. Its values are their mean, and its place, neighbours and axis are those of one of them. Only the defect's own atoms, those with the most spin and the most strongly coupled are given, and none that lies nearly as close to the defect's image in the next cell. The values are for one frozen structure, whose spin can be gathered on fewer atoms than ESR finds. A real centre that hops or tunnels between like distortions shows their average, and one on another of the host's sites may differ.", "approximate_point_group": "Cs", "shells": [{"nucleus": "¹⁴N", "count": 1, "role": "the defect's own and the one with the most spin in HSE06", "place_Å": "-0.13 0.00 -1.00", "neighbours": "3 O at 1.32 to 1.34 Å", "spin_on_each_atom": {"HSE06": 0.498, "DD-PBE0": 0.517, "r²SCAN": 0.477, "PBEsol": 0.439}, "spin_in_its_sphere_in_HSE06": {"s": 0.044, "p": 0.355}, "isotropic_a_MHz": {"HSE06": 124, "DD-PBE0": 128, "r²SCAN": 135, "PBEsol": 111}, "core's_part_of_a_in_HSE06_MHz": -29.5, "axial_b_MHz": {"HSE06": 32.0, "DD-PBE0": 33.3, "r²SCAN": 30.9, "PBEsol": 26.9}, "principal_values_in_HSE06_MHz": [188, 92.6, 91.9], "axis_of_b_in_HSE06": "0.54 0.00 0.84", "quadrupole_coupling_eQVzz/h_MHz": {"HSE06": -5.52, "DD-PBE0": -5.36, "r²SCAN": -5.84, "PBEsol": -5.94}, "η_in_HSE06": 0.04}, {"nucleus": "¹⁷O", "count": 2, "place_Å": "-0.83 -1.11 -0.88", "from_the_nearest_atom_with_the_most_spin_Å": 1.32, "neighbours": "1 N at 1.32 Å and 1 Al at 1.89 Å", "spin_on_each_atom": {"HSE06": 0.161, "DD-PBE0": 0.158, "r²SCAN": 0.164, "PBEsol": 0.168}, "spin_in_its_sphere_in_HSE06": {"s": 0.004, "p": 0.129}, "isotropic_a_MHz": {"HSE06": -24.9, "DD-PBE0": -27.0, "r²SCAN": -33.5, "PBEsol": -18.7}, "core's_part_of_a_in_HSE06_MHz": 23.7, "axial_b_MHz": {"HSE06": -32.0, "DD-PBE0": -32.1, "r²SCAN": -32.3, "PBEsol": -30.2}, "principal_values_in_HSE06_MHz": [-88.8, 9.01, 5.2], "axis_of_b_in_HSE06": "0.52 0.17 0.84", "quadrupole_coupling_eQVzz/h_MHz": {"HSE06": -14.8, "DD-PBE0": -15.0, "r²SCAN": -14.7, "PBEsol": -13.9}, "η_in_HSE06": 0.32}, {"nucleus": "¹⁷O", "count": 1, "place_Å": "0.85 0.00 -1.91", "from_the_nearest_atom_with_the_most_spin_Å": 1.34, "neighbours": "1 N at 1.34 Å and 3 Al at 2.15 to 2.17 Å", "spin_on_each_atom": {"HSE06": 0.126, "DD-PBE0": 0.122, "r²SCAN": 0.13, "PBEsol": 0.133}, "spin_in_its_sphere_in_HSE06": {"s": 0.004, "p": 0.1}, "isotropic_a_MHz": {"HSE06": -29.9, "DD-PBE0": -30.9, "r²SCAN": -39.4, "PBEsol": -27.3}, "core's_part_of_a_in_HSE06_MHz": 18.3, "axial_b_MHz": {"HSE06": -26.1, "DD-PBE0": -26.2, "r²SCAN": -26.8, "PBEsol": -25.0}, "principal_values_in_HSE06_MHz": [-82.2, -5.96, -1.62], "axis_of_b_in_HSE06": "0.25 0.00 0.97", "quadrupole_coupling_eQVzz/h_MHz": {"HSE06": -14.9, "DD-PBE0": -15.2, "r²SCAN": -14.7, "PBEsol": -13.8}, "η_in_HSE06": 0.15}, {"nucleus": "¹⁷O", "count": 1, "place_Å": "1.43 0.00 -4.42", "from_the_nearest_atom_with_the_most_spin_Å": 3.75, "neighbours": "3 Al at 1.78 to 1.86 Å", "spin_on_each_atom": {"HSE06": 0.009, "DD-PBE0": 0.008, "r²SCAN": 0.011, "PBEsol": 0.013}, "spin_in_its_sphere_in_HSE06": {"s": 0.001, "p": 0.007}, "isotropic_a_MHz": {"HSE06": -6.14, "DD-PBE0": -5.94, "r²SCAN": -7.33, "PBEsol": -7.06}, "core's_part_of_a_in_HSE06_MHz": 1.14, "axial_b_MHz": {"HSE06": -1.64, "DD-PBE0": -1.51, "r²SCAN": -1.96, "PBEsol": -2.15}, "principal_values_in_HSE06_MHz": [-9.41, -4.51, -4.5], "axis_of_b_in_HSE06": "-0.47 0.00 0.88", "quadrupole_coupling_eQVzz/h_MHz": {"HSE06": 3.64, "DD-PBE0": 3.65, "r²SCAN": 3.48, "PBEsol": 3.4}, "η_in_HSE06": 0.16}, {"nucleus": "²⁷Al", "count": 1, "place_Å": "2.94 0.00 -1.30", "from_the_nearest_atom_with_the_most_spin_Å": 3.08, "neighbours": "6 O at 1.82 to 2.17 Å", "spin_on_each_atom": {"HSE06": 0.003, "DD-PBE0": 0.003, "r²SCAN": 0.003, "PBEsol": 0.004}, "spin_in_its_sphere_in_HSE06": {"s": 0.001, "p": 0.001, "d": 0.001}, "isotropic_a_MHz": {"HSE06": 4.7, "DD-PBE0": 4.41, "r²SCAN": 5.21, "PBEsol": 6.46}, "axial_b_MHz": {"HSE06": 1.11, "DD-PBE0": 1.08, "r²SCAN": 1.13, "PBEsol": 1.23}, "principal_values_in_HSE06_MHz": [6.91, 3.66, 3.51], "axis_of_b_in_HSE06": "1.00 0.00 0.06", "quadrupole_coupling_eQVzz/h_MHz": {"HSE06": 4.65, "DD-PBE0": 4.67, "r²SCAN": 4.47, "PBEsol": 4.47}, "η_in_HSE06": 0.77}, {"nucleus": "¹⁷O", "count": 2, "place_Å": "-0.68 -1.45 -3.57", "from_the_nearest_atom_with_the_most_spin_Å": 2.99, "neighbours": "3 Al at 1.76 to 1.86 Å", "spin_on_each_atom": {"HSE06": 0.006, "DD-PBE0": 0.005, "r²SCAN": 0.008, "PBEsol": 0.011}, "spin_in_its_sphere_in_HSE06": {"p": 0.005}, "isotropic_a_MHz": {"HSE06": -3.93, "DD-PBE0": -3.69, "r²SCAN": -4.6, "PBEsol": -4.81}, "core's_part_of_a_in_HSE06_MHz": 0.86, "axial_b_MHz": {"HSE06": -1.38, "DD-PBE0": -1.23, "r²SCAN": -1.66, "PBEsol": -2.08}, "principal_values_in_HSE06_MHz": [-6.68, -2.58, -2.53], "axis_of_b_in_HSE06": "0.15 0.23 0.96", "quadrupole_coupling_eQVzz/h_MHz": {"HSE06": 3.63, "DD-PBE0": 3.65, "r²SCAN": 3.44, "PBEsol": 3.34}, "η_in_HSE06": 0.33}, {"nucleus": "¹⁷O", "count": 1, "place_Å": "-2.92 0.00 -2.64", "from_the_nearest_atom_with_the_most_spin_Å": 3.23, "neighbours": "4 Al at 1.82 to 2.03 Å", "spin_on_each_atom": {"HSE06": 0.004, "DD-PBE0": 0.003, "r²SCAN": 0.004, "PBEsol": 0.005}, "spin_in_its_sphere_in_HSE06": {"p": 0.003}, "isotropic_a_MHz": {"HSE06": -2.29, "DD-PBE0": -2.21, "r²SCAN": -2.72, "PBEsol": -2.76}, "core's_part_of_a_in_HSE06_MHz": 0.51, "axial_b_MHz": {"HSE06": -0.95, "DD-PBE0": -0.9, "r²SCAN": -1.03, "PBEsol": -1.13}, "principal_values_in_HSE06_MHz": [-4.18, -1.39, -1.29], "axis_of_b_in_HSE06": "0.73 0.00 0.69", "quadrupole_coupling_eQVzz/h_MHz": {"HSE06": -0.96, "DD-PBE0": -0.96, "r²SCAN": -0.87, "PBEsol": -0.88}, "η_in_HSE06": 0.36}, {"nucleus": "²⁷Al", "count": 2, "place_Å": "-0.12 2.84 -0.64", "from_the_nearest_atom_with_the_most_spin_Å": 2.86, "neighbours": "4 O at 1.74 to 1.89 Å", "spin_on_each_atom": {"HSE06": 0.001, "DD-PBE0": 0.001, "r²SCAN": 0.001, "PBEsol": 0.002}, "spin_in_its_sphere_in_HSE06": {"d": 0.001}, "isotropic_a_MHz": {"HSE06": -2.14, "DD-PBE0": -2.34, "r²SCAN": -2.31, "PBEsol": -1.47}, "axial_b_MHz": {"HSE06": 0.85, "DD-PBE0": 0.84, "r²SCAN": 0.81, "PBEsol": 0.87}, "principal_values_in_HSE06_MHz": [-3.03, -2.95, -0.43], "axis_of_b_in_HSE06": "0.00 1.00 -0.07", "quadrupole_coupling_eQVzz/h_MHz": {"HSE06": 16.3, "DD-PBE0": 16.4, "r²SCAN": 15.7, "PBEsol": 16.0}, "η_in_HSE06": 0.77}], "agreement_between_methods": {"about": "Each is against HSE06. The overlap is 1 − Σ|s − s′|/Σ(|s| + |s′|) over all atoms, and is 1 where their spins are the same. The counts and the mean are over the shells above that have a principal value of 5 MHz or more in HSE06, and the mean is of the changes' sizes, in the principal value whose axis lies nearest to that of HSE06's largest.", "DD-PBE0": {"overlap_of_the_atoms'_spins": 0.98, "shells_with_the_same_sign_of_a": "6 of 6", "same_strongest_shell": true, "mean_change_in_the_largest_principal_value_percent": 4}, "r²SCAN": {"overlap_of_the_atoms'_spins": 0.98, "shells_with_the_same_sign_of_a": "6 of 6", "same_strongest_shell": true, "mean_change_in_the_largest_principal_value_percent": 12}, "PBEsol": {"overlap_of_the_atoms'_spins": 0.94, "shells_with_the_same_sign_of_a": "6 of 6", "same_strongest_shell": true, "mean_change_in_the_largest_principal_value_percent": 19}}, "host_crystal": {"space_group": "C2/m", "primitive_cell_Å": ["0.0000 2.9100 0.0000", "-1.3533 0.0000 5.4554", "5.9045 -1.4550 -0.0128"], "supercell_matrix": [[4, -1, 0], [1, -1, -2], [3, 2, 1]], "nearest_image_Å": 12.9}, "run_times": ["a rough start in PBEsol or PBEsol+U, an HSE06 relaxation, and the couplings in HSE06 and then in the three other methods, in VASP (189 atoms): 7,485 s on 16 vCPUs (AMD EPYC)."]}